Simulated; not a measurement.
{"material": "amorphous Si₂₃Sb₂₁Ag₅Te₅₁", "nominal_atomic_percent": {"Ag": 5.0, "Sb": 21.0, "Si": 23.0, "Te": 51.0}, "how_its_cells_were_made": "The learned potential PET-MAD-S 1.6 cooled 6 melts of about 100 atoms (starting temperature 1400 to 1500 K) at 15 to 17 K/ps, under 1 GPa and with its pressure corrected to DFT's, to 45% of their starting temperature, and then to 300 K in a few ps. VASP, in r²SCAN+rVV10 without spin, then relaxed each glass's atoms and volume at 0 K. The melts were cooled under a load, which was chosen to bring six trial glasses near their measured densities. So fast a quench leaves more disorder than a real glass has, and the composition may really crystallise or unmix.", "cell": "Number 4 of 6. One cell's values scatter about the glass's.", "atoms_in_the_cell": {"Ag": 5, "Sb": 21, "Si": 23, "Te": 51}, "structure": {"method": "A learned potential's quench, last relaxed in r²SCAN+rVV10 by our DFT code.", "cubic_cell_side_angstrom": 14.832, "positions_angstrom": {"Ag": [[6.95, 6.25, 5.78], [8.7, 11.99, 9.99], [7.22, 12.99, 5.39], [10.1, 12.79, 5.16], [7.76, 9.7, 2.31]], "Sb": [[10.96, 11.83, 0.6], [4.35, 6.03, 3.46], [9.38, 3.5, 7.3], [11.63, 7.01, 10.44], [12.39, 2.98, 1.19], [4.35, 2.0, 7.72], [3.58, 8.35, 12.21], [11.82, 5.12, 7.23], [4.48, 8.94, 0.11], [3.63, 1.34, 14.37], [1.75, 12.77, 14.28], [2.24, 2.05, 5.71], [9.78, 9.47, 6.66], [9.68, 0.85, 13.39], [14.61, 13.25, 9.55], [4.5, 9.99, 8.0], [7.78, 1.8, 4.19], [0.41, 2.34, 8.5], [8.3, 4.35, 11.1], [11.84, 2.34, 3.99], [4.05, 12.76, 11.01]], "Si": [[0.74, 7.1, 1.67], [0.9, 13.41, 4.16], [1.67, 12.93, 7.72], [0.74, 0.67, 10.49], [4.62, 3.66, 0.22], [13.93, 11.88, 4.05], [1.01, 14.57, 6.18], [13.85, 8.21, 2.88], [5.76, 14.78, 13.72], [4.24, 12.77, 2.1], [3.1, 7.09, 1.37], [3.35, 0.16, 1.89], [12.27, 7.73, 14.45], [9.87, 13.04, 13.36], [11.46, 0.63, 0.48], [4.65, 4.61, 12.9], [3.9, 12.59, 8.4], [9.61, 3.66, 3.67], [1.1, 10.78, 6.92], [2.7, 4.98, 0.43], [11.02, 9.7, 13.95], [11.2, 10.17, 11.66], [13.77, 10.53, 5.99]], "Te": [[5.45, 9.97, 10.77], [13.38, 4.03, 9.77], [9.71, 3.93, 1.13], [11.19, 12.67, 11.18], [2.54, 10.8, 1.47], [12.05, 1.58, 11.28], [3.22, 0.77, 10.64], [4.37, 6.32, 7.43], [13.41, 9.15, 10.98], [2.13, 4.92, 12.77], [0.82, 0.16, 2.18], [5.66, 3.33, 10.97], [14.56, 1.44, 12.63], [4.26, 1.6, 3.71], [8.55, 9.25, 14.45], [14.81, 7.91, 14.19], [6.74, 14.29, 11.39], [13.85, 10.56, 1.94], [5.61, 14.27, 7.49], [13.02, 13.58, 14.55], [13.57, 4.17, 5.28], [11.87, 11.27, 7.51], [0.22, 6.31, 8.92], [6.34, 4.58, 1.76], [13.58, 8.08, 5.4], [5.89, 6.82, 12.9], [1.79, 9.44, 8.94], [11.8, 7.0, 1.99], [2.29, 6.97, 5.75], [9.2, 2.05, 9.78], [7.75, 11.69, 12.81], [9.46, 8.82, 10.38], [9.14, 0.36, 6.2], [6.28, 3.46, 5.97], [9.99, 14.58, 2.38], [0.83, 4.58, 2.1], [8.46, 5.85, 8.68], [12.47, 13.95, 3.97], [6.61, 12.32, 2.79], [13.56, 0.29, 7.34], [7.7, 11.21, 7.59], [7.48, 0.76, 0.5], [2.76, 9.86, 5.15], [3.32, 12.79, 4.64], [4.71, 12.52, 14.26], [6.04, 8.18, 4.06], [11.4, 5.83, 13.02], [9.93, 10.27, 4.01], [1.43, 11.49, 11.81], [2.59, 5.03, 9.44], [9.67, 5.85, 4.99]]}}, "density": {"method": "The volume that VASP's r²SCAN+rVV10 gave after the learned potential's quench.", "known_error": "It was about 4% under the measured density in 32 chalcogenide glasses and films.", "g_per_cm3": 5.22}, "thermal_conductivity": {"method": "Calculated by the harmonic theory of Allen and Feldman, in r²SCAN+rVV10 without spin, by our plane-wave PAW DFT code. That relaxed the cell's atoms again at its volume, to 0.003 eV/Å, and found its force constants by perturbation theory, at 420 eV and Γ. They were interpolated to 4×4×4 wavevectors. The long-ranged forces of the Born charges are left out in this cell, where the filled and empty levels at that k-point, which may be a defect's, lie within 0.5 eV, and the levels there are smeared by 0.05 eV. A mode's diffusivity sums its couplings to the others by the heat flux, and we gave that sum's delta function a Gaussian's standard deviation of 0.32 meV, which is four spacings of the lower half of the modes. The modes have Bose–Einstein statistics, and the structure is frozen at every temperature. Anharmonicity, the long free paths of sound waves, any electrons' heat and a film's interfaces are left out.", "known_error": "It usually reads low, and it failed its check on changes. For about 35 chalcogenide glasses and films at room temperature, it gave a median of about 0.75 of the measured value, and 0.6 to 1.15 for eight in ten. Most bulk selenides read about 0.7, as did Ge₂Sb₂Te₅, the best-measured film, while one laboratory's films and two Te-rich glasses mostly read high. It followed the changes among bulk Ge–Ga–Se glasses, but among like tellurides it did worse than assuming none. Other temperatures are unchecked, and many such glasses soften or crystallise below 600 K.", "at_300_k_w_per_m_k": 0.128, "along_x_y_and_z_at_300_k_w_per_m_k": [0.131, 0.118, 0.135], "by_temperature_w_per_m_k": {"100 K": 0.12, "150 K": 0.125, "200 K": 0.126, "250 K": 0.127, "300 K": 0.128, "400 K": 0.128, "500 K": 0.129, "600 K": 0.129}}, "run_times": ["r²SCAN+rVV10 relaxation, perturbation theory and Allen–Feldman sums in our DFT code (100 atoms): 3,317 s on 16 vCPUs (AMD EPYC)."]}